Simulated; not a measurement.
{"formula": "Sc4SnBiN", "space_group": "Cmcm", "property": "orbital make-up of the electronic states", "method": {"name": "r²SCAN, with Löwdin's projections of the states", "program": "our DFT code", "known_error": "In our tests on 61 crystals, our DFT code and VASP agreed within 0.05 eV on a centre and 1 point on a share nine times in ten, but another choice of orbitals often changes a share by 10 to 60% of itself, and typically moves a centre by 0.1 eV, or by 0.3 for an early metal's d and 0.7 for a metal's p."}, "notes": ["Our DFT code projects the states on free atoms' orbitals, made orthogonal by Löwdin's method, and our own script averages over energy, so counts and shares are approximate.", "A shell's centre is the mean energy of the middle 80% of its filled states, over all its element's atoms, and its marks are the means around their 10% and 90% points. Its count includes its share of the bonds, so a formally empty shell has one too.", "What a shell has below the lowest energy that is counted, as in the 2s bands of N, O and F, is left out, so its count can be short.", "Energies are from the Fermi level, and states are counted down to −12 eV, or −17 for Sn 5s and Bi 6s. A shell may have gaps between its marks, so its centre is a mean and needn't be a level. Weight in a distant band can pull a mark far out, and the centre too.", "Densities of states are of both spins, and are converged to about 5%, except beside narrow peaks and in dips. Those at the Fermi level are averaged over about 0.1 eV, so beside a steep edge they take in its tail.", "The rest of the states lies in shells that aren't named, such as most elements' outer s, or in no orbital, as between the atoms. Most metals' empty p shells aren't projected on, so their neighbours' counts and shares take in part of that weight.", "The d shell of Sc is wide enough to take in part of the neighbours' states, so its weight in the filled states and at the Fermi level can be too high.", "These states are calculated without spin–orbit coupling, which would split Bi 6p and Sn 5p."], "caution": "The crystal's structure or ground state is in some doubt; see the notes after the results.", "structure": {"cell": {"a": 6.194, "b": 15.12, "c": 6.197}, "sites": [["Sc", "4c", 0, 0.0941, 0.25], ["Sc", "4c", 0, 0.4017, 0.25], ["Sc", "8d", 0.25, 0.25, 0], ["Sn", "4c", 0, 0.8945, 0.25], ["Bi", "4c", 0, 0.6021, 0.25], ["N", "4c", 0, 0.2494, 0.25]], "relaxed_in": "r²SCAN", "starting_structure": "a calculated one from the Alexandria database"}, "values": {"filled_shells": {"Sc 3d": {"electrons_per_atom": 1.8, "centre_eV": -2.41, "lower_mark_eV": -5.7, "upper_mark_eV": -0.2}, "Sn 5s": {"electrons_per_atom": 1.4, "centre_eV": -7.96, "lower_mark_eV": -8.3, "upper_mark_eV": -5.8}, "Sn 5p": {"electrons_per_atom": 3.4, "centre_eV": -2.38, "lower_mark_eV": -4.3, "upper_mark_eV": -1.5}, "Bi 6s": {"electrons_per_atom": 1.6, "centre_eV": -11.86, "lower_mark_eV": -12.1, "upper_mark_eV": -10.6}, "Bi 6p": {"electrons_per_atom": 3.9, "centre_eV": -3.36, "lower_mark_eV": -4.8, "upper_mark_eV": -2.1}, "N 2p": {"electrons_per_atom": 4.2, "centre_eV": -4.62, "lower_mark_eV": -5.5, "upper_mark_eV": -3.4}}, "states_at_the_fermi_level_per_eV_per_atom": 0.47, "mean_states_per_eV_per_atom_in_ranges_from_the_fermi_level": {"−1.5 to 0 eV": 0.25, "−0.3 to 0 eV": 0.55, "0 to 0.3 eV": 0.51, "0 to 1.5 eV": 0.96}, "shares_at_the_fermi_level_percent": {"Sc 3d": 88, "Sn 5p": 3, "Bi 6p": 2, "N 2p": 1, "the rest": 5}, "states_at_the_fermi_level_per_eV_per_atom_of_its_element": {"Sc 3d": 0.72, "Sn 5s": 0.007, "Sn 5p": 0.11, "Bi 6s": 0.006, "Bi 6p": 0.062, "N 2p": 0.03}}, "ground_state": {"method": "r²SCAN", "program": "our DFT code", "energy_above_hull_meV_per_atom": 36, "magnetic_order": "ferromagnetic"}, "notes_on_the_results": {"notes": ["Within 1.5 eV of the Fermi level the density of states, per eV and atom and averaged over about 0.1 eV, is highest (1.30) at +1.45 eV. Within 1.5 eV of the Fermi level it is lowest (0.047) at −0.80 eV.", "The remaining notes are on the crystal's structure and ground state.", "DFT often gives a metal weak moments that the real one lacks, so this one's may not be real."]}, "run_times": {"this_property": ["Our DFT code, r²SCAN single point with density of states (14 atoms, 6×6×6 k-mesh, 1,584-point k-mesh for the density of states, spin-polarised): 97 s on 16 vCPUs (AMD EPYC)."]}}